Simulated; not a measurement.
{"formula": "KCuTeBr6", "space_group": "C2", "property": "relaxed structure and formation energy", "method": {"name": "r²SCAN+rVV10", "program": "dft"}, "notes": ["A learned potential took the relaxation's first steps, and DFT finished it. No distortion of lower symmetry was looked for, except any that an order of spins or orbitals brings, so the crystal may be unstable against one.", "The values with spin–orbit coupling rest on a further run, with no atom moved. All the others leave it out.", "The hull is built from a list of measured and predicted phases of these elements, in the same method. Most of those were relaxed by a learned potential and then loosely by DFT, which in a few left the potential's cell as it was.", "In our tests the cohesive energies of 22 transition metals missed by 0.4 eV per atom on average, and a compound carries its elements' errors in proportion.", "A label such as Br1 counts that element's sites, in the structure's order.", "The formation energy is relative to bcc K, fcc Cu, trigonal Te and solid Br₂.", "Our list of phases has no other structure of this formula, so none was compared.", "r²SCAN binds monovalent Cu in halides too weakly against divalent Cu and the metal, by 0.3 to 0.5 eV for each Cu atom in our tests against measurement. So it makes the real CuCl, CuBr and CuI unstable, and halides with less Cu too stable.", "r²SCAN+rVV10 puts Cu's and Ag's filled d levels too high, so such a compound's gap is typically 1 to 2 eV too narrow, and can close.", "With spin–orbit coupling a gap in r²SCAN+rVV10 is usually too narrow, so it needn't be nearer the real one than the gap without."], "values": {"formation_energy_eV_per_atom": -0.706, "energy_above_hull_meV_per_atom": 70, "cohesive_energy_eV_per_atom": 2.53, "band_gap_eV": 1.27, "gap_is_direct": false, "least_direct_gap_eV": 1.29, "density_g_per_cm3": 3.99, "volume_Å3_per_atom": 32.86, "magnetic_order": "none", "formation_energy_with_spin_orbit_eV_per_atom": -0.7, "band_gap_with_spin_orbit_eV": 1.06, "least_direct_gap_with_spin_orbit_eV": 1.08, "dimensions_of_bonding": 3, "is_polar": true, "nearest_neighbours_Å": {"Cu–Br": 2.38, "Te–Br": 2.68, "K–Br": 3.25}, "neighbours": {"K": "6 Br (2 at 3.25, 2 at 3.27 and 2 at 3.28 Å) [KBr₆ octahedron, angles 68 to 101°]", "Cu": "4 Br (2 at 2.38 and 2 at 2.49 Å) [CuBr₄, with angles of 96, 102, 107 and 135°]", "Te": "6 Br (2 at 2.68, 2 at 2.75 and 2 at 2.80 Å) [TeBr₆ octahedron, angles 83 to 99°]", "Br1": "1 Cu at 2.49 Å, 1 Te at 2.80 Å (Cu–Br–Te 91°) and 1 K at 3.28 Å", "Br2": "1 Te at 2.68 Å and 1 K at 3.25 Å", "Br3": "1 Cu at 2.38 Å, 1 Te at 2.75 Å (Cu–Br–Te 114°) and 1 K at 3.27 Å"}, "lowest_mixture_of_other_formulas": [{"formula": "K2TeBr6", "space_group": "P2_1/c", "share_of_atoms": 0.5, "formation_energy_eV_per_atom": -1.154, "structure_is_from": "the Materials Project"}, {"formula": "CuBr2", "space_group": "C2/m", "share_of_atoms": 0.296, "formation_energy_eV_per_atom": -0.422, "structure_is_from": "the Materials Project"}, {"formula": "TeBr4", "space_group": "C2/c", "share_of_atoms": 0.154, "formation_energy_eV_per_atom": -0.4, "structure_is_from": "the Materials Project"}, {"formula": "CuTe2Br", "space_group": "P2_1/c", "share_of_atoms": 0.049, "formation_energy_eV_per_atom": -0.239, "structure_is_from": "the Materials Project"}], "energy_above_that_mixture_meV_per_atom": 70}, "structure": {"cell": {"a": 6.689, "b": 12.936, "c": 6.888, "beta": 97.1}, "sites": [["K", "2a", 0, 0, 0], ["Cu", "2b", 0, 0.3977, 0.5], ["Te", "2b", 0, 0.6892, 0.5], ["Br", "4c", 0.156, 0.5266, 0.2961], ["Br", "4c", 0.1996, 0.2077, 0.2061], ["Br", "4c", 0.2142, 0.8269, 0.3035]], "relaxed_in": "r²SCAN+rVV10", "before_relaxation": {"source": "a calculated one from the Alexandria database", "space_group": "C2", "cell": {"a": 6.866, "b": 13.288, "c": 7.229, "beta": 97.29}, "sites": [["K", "2a", 0, 0, 0], ["Cu", "2b", 0, 0.3984, 0.5], ["Te", "2b", 0, 0.6897, 0.5], ["Br", "4c", 0.1576, 0.5297, 0.3139], ["Br", "4c", 0.2108, 0.2048, 0.211], ["Br", "4c", 0.2183, 0.826, 0.3139]]}}, "notes_on_the_results": {"notes": ["Through its 4 Br, Cu shares an edge with 1 Te, and corners with 2 Te. Through its 6 Br, Te shares an edge with 1 Cu, and corners with 2 Cu. That count leaves out K.", "No moments survive from a start with parallel spins.", "The band gap is indirect, from a point near k = (0.05, 0, −0.25) to a point near k = (0.22, 0, −0.31). At their nearest, the two edges' k-points lie 0.16 Å⁻¹ apart. The least direct gap lies at a point near k = (0.11, 0, −0.33). Here k is in the reciprocal axes of the conventional cell."], "on_the_method": {"known_error": "On compounds with a large volume per atom in our tests, it missed measured formation enthalpies by 0.06 eV per atom and volumes by 1.7% on average. Its competing phases and elements may have used any of our builds. Put on one zero, their energies agreed within 0.13 meV per atom in nine of ten, but about one magnetic run in fifty ended in another state."}}, "run_times": {"relaxation_and_ground_state": ["The learned potential PET-MAD, first guess at the structure, which DFT may not use (9 atoms): 10 s on 4 vCPUs (Intel Xeon).", "r²SCAN+rVV10 single point, 2 runs (9 atoms): 7 s (3×3×3 k-mesh) and 24 s (36 k-points, spin-polarised) on 4 vCPUs (Intel Xeon).", "r²SCAN+rVV10 single point (9 atoms, 144 k-points): 5 s on 16 vCPUs (AMD EPYC).", "r²SCAN+rVV10 relaxation (9 atoms, 36 k-points, 6 steps): 12 s on 16 vCPUs (Intel Xeon).", "r²SCAN+rVV10 single point with band energies (9 atoms, 36 k-points, bands at 79 k-points): 11 s on 16 vCPUs (Intel Xeon).", "r²SCAN+rVV10 single point with band energies, 2 runs (9 atoms, 36 k-points): 12 s (bands at 15 k-points) and 18 s (bands at 23 k-points) on 4 vCPUs (Intel Xeon).", "r²SCAN+rVV10+SOC single point with band energies, 2 runs (9 atoms, 3×3×3 k-mesh): 6 s (with a search for the band edges over many further k-points) and 14 s (bands at 12 k-points) on 16 vCPUs.", "Together these used 18 vCPU-minutes."]}}